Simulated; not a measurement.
{"material": "amorphous SiO₂/largely crystalline HfO₂ with an oxide layer of 75% Tm and 25% In", "family": "dipole layers between amorphous silica and largely crystalline hafnia", "design": {"dopant": "Tm", "codopant": "In", "share": 25}, "added_cations_1e14_per_cm2": {"In": 1.81, "Tm": 5.44}, "method": "Learned potentials made this structure. NEP89 quenched the two films, and PET-MAD relaxed them, and then, with every mass set to 25 u, melted the middle of the stack at 5000 K, held it at 3200 K for 4.5 ps, cooled it to 1400 K in 9 ps and then to 100 K, and relaxed it. r²SCAN in our DFT code at 500 eV (PAW, Γ point, dipole correction) then relaxed it for up to 12 steps, towards 0.12 eV/Å. Atoms tagged 0 stayed where the potentials put them, and those tagged 2 moved as one body. The undoped stacks' and crystalline oxides' values were calculated beforehand in our DFT code, with the same PAW files. A threshold shift is the vacuum step of a blank, which is the same stack with a layer of HfO₂, less this stack's. The learned potential is poor for open 4f shells, so it melted Lu in place of Tm, and only the DFT relaxation tells the two apart. There Tm is trivalent, with its 4f electrons held in the core, so their levels are left out of the gap.", "check_against_measurements": "This method missed its check: for six elements, differences between mean shifts were 0.32 V off, where 0.25 was allowed and predicting no change gives 0.44. That supports a large change's direction, and not its size. The other quantities are unchecked. No measured shift was compared for In. No measured shift was compared for Tm.", "limits": "There is no silicon channel, gate metal or fixed charge, and the layer was put at the interface by hand. The potentials have no explicit long-range electrostatics. PET-MAD's energies favour large dipoles more than r²SCAN's do, so it probably exaggerates differences between layers. The slab's free faces can set its gap. The melt's height is fixed by an assumed volume for each oxide, which the added thickness mostly repeats.", "note": "This is one small glass. Its step scatters from glass to glass by 0.6 to 1.2 V, depending on the layer, so only the mean of many is a prediction. A state's shares are as our DFT code divides it among the atoms, and another division would give other shares.", "caution": "Some of these results are doubtful; see the notes after them.", "zero_of_the_shifts": "The blank only adds HfO₂ to HfO₂, which should shift nothing, yet its vacuum step lies 0.26 ± 0.05 V from that of the stack with no layer, for an unknown cause. So the zero of these shifts is unsure by about that much, and those from the blank were mostly more negative than the measured ones. This layer's mean shift is negative from the blank and positive from the stack with no layer, so the calculation doesn't show which way it moves a threshold.", "threshold_shift_of_all_cells_V": {"mean": -0.171, "standard_error": 0.075, "cells": 128, "mean_from_the_stack_with_no_layer": 0.094}, "r2SCAN": {"vacuum_step_hafnia_less_silica_eV": 0.964, "slab_gap_eV": 2.953, "highest_filled_state_shares": {"O": 0.94, "Si": 0.0, "Hf": 0.03, "Tm": 0.03, "In": 0.0}, "lowest_empty_state_shares": {"O": 0.67, "Si": 0.23, "Hf": 0.0, "Tm": 0.01, "In": 0.08}, "threshold_shift_V": -2.825, "largest_force_left_eV_per_angstrom": 0.113, "dopants": {"In": {"effective_coordination_number": 4.59, "oxygen_bond_angstrom": 2.122, "share_of_its_oxygens_on_Si": 0.5, "share_of_its_oxygens_on_Hf": 0.5}, "Tm": {"effective_coordination_number": 4.89, "oxygen_bond_angstrom": 2.185, "share_of_its_oxygens_on_Si": 0.61, "share_of_its_oxygens_on_Hf": 0.46}}, "Si_O_Si_bridges": 39, "oxygens_on_one_Si": 17, "O_O_bonds": 0}, "structure_from_the_learned_potentials": {"cell_angstrom": [10.5, 10.5, 29.0], "elements": "O O O O Si O Si O O O O O Si O O Si Si Si O Si Si O O O Si O Si O O Si O O O Si O O O O O Si Si O O Si O O O O O Si Si O O O O O O Si Si O Si O O O Si Si O O Si O O Si O Hf Hf O O O O O O O O O O O O Hf O O Hf Hf O O O Hf Hf O O Hf O Hf Hf O Hf Hf Hf Hf O O Hf O Hf O O O O O O O O O O Hf O O O O Hf Hf Hf Hf O O O O Hf O Hf O O Hf O O O Tm In O Tm O Tm In O O O Tm O O O O Tm O Tm O", "tags": "01001111001000010100011011110001001000001110110010001011111100011010110121211222221112211222122211121112112111222212111121112122211212222221211111111111111111111111", "positions_angstrom": [[7.958, 3.794, 7.746], [6.058, 8.748, 10.255], [5.118, 6.359, 5.446], [9.864, 5.05, 6.196], [2.917, 9.608, 9.703], [0.815, 2.792, 9.88], [3.082, 3.806, 11.23], [2.565, 2.327, 11.74], [9.252, 0.925, 7.898], [0.346, 1.408, 5.765], [4.618, 3.912, 11.729], [6.62, 9.999, 7.76], [1.799, 3.466, 8.709], [5.679, 4.941, 7.535], [5.818, 0.955, 5.587], [5.21, 7.822, 14.369], [1.825, 1.175, 6.442], [4.975, 9.011, 11.537], [1.164, 7.209, 6.653], [4.845, 2.131, 6.138], [5.746, 4.946, 5.903], [6.445, 3.662, 9.804], [6.899, 4.696, 12.274], [1.703, 10.051, 6.448], [1.338, 1.617, 10.925], [4.843, 0.073, 12.028], [0.043, 8.167, 12.464], [10.234, 6.665, 13.034], [5.318, 7.782, 7.776], [0.31, 5.913, 7.227], [3.46, 8.271, 6.101], [2.194, 4.917, 11.906], [8.858, 8.914, 8.927], [5.643, 9.071, 8.709], [3.464, 8.696, 10.948], [2.117, 8.838, 8.527], [7.311, 4.863, 5.438], [4.976, 3.59, 5.386], [1.847, 2.175, 7.73], [2.095, 8.552, 6.928], [9.458, 7.504, 9.604], [0.24, 1.112, 11.968], [6.906, 0.107, 13.497], [9.296, 1.217, 6.268], [0.076, 7.979, 10.757], [3.133, 3.829, 9.564], [4.357, 10.012, 9.027], [9.771, 6.56, 8.253], [8.336, 6.67, 10.376], [6.4, 3.652, 8.219], [5.002, 7.804, 6.176], [8.697, 2.614, 5.692], [5.452, 8.054, 12.739], [8.28, 0.032, 5.719], [7.873, 0.609, 10.113], [6.373, 8.352, 15.338], [5.024, 6.191, 14.621], [8.396, 10.429, 8.833], [5.732, 1.073, 12.976], [1.474, 8.513, 16.087], [6.719, 10.214, 6.123], [3.318, 1.574, 5.864], [5.481, 2.404, 7.648], [8.002, 4.054, 14.816], [9.233, 3.277, 14.153], [8.514, 4.124, 6.25], [1.997, 0.348, 10.125], [6.064, 8.851, 5.498], [6.147, 3.598, 11.362], [9.426, 9.272, 12.812], [1.253, 4.799, 7.96], [2.162, 8.08, 14.726], [6.218, 2.448, 21.79], [8.894, 9.52, 19.462], [7.683, 2.445, 23.183], [9.756, 4.045, 12.779], [7.468, 9.468, 17.711], [0.965, 5.948, 21.793], [0.966, 9.452, 21.79], [0.968, 2.451, 21.8], [8.941, 9.461, 21.592], [3.729, 7.702, 23.549], [7.59, 7.793, 19.642], [2.063, 0.968, 15.823], [7.205, 5.973, 17.917], [6.535, 4.193, 23.612], [3.692, 9.462, 21.594], [0.7, 0.872, 17.499], [5.966, 0.8, 16.206], [3.728, 4.2, 23.56], [5.105, 7.696, 22.083], [7.688, 5.945, 23.182], [1.396, 8.633, 13.335], [1.29, 7.701, 23.602], [8.944, 2.449, 21.601], [5.099, 0.698, 22.082], [3.602, 5.466, 16.054], [4.856, 9.411, 18.047], [7.561, 0.636, 19.656], [10.349, 0.701, 22.085], [0.214, 3.163, 14.864], [6.066, 0.704, 18.221], [3.537, 9.428, 19.524], [6.541, 7.696, 23.608], [8.698, 5.996, 19.464], [3.259, 2.324, 19.431], [7.688, 9.45, 23.179], [0.779, 4.176, 18.356], [10.056, 0.784, 19.98], [4.749, 0.719, 19.974], [2.438, 5.948, 23.179], [6.215, 9.447, 21.793], [2.436, 2.449, 23.187], [8.975, 4.2, 23.556], [10.107, 4.179, 19.99], [1.284, 0.698, 23.611], [9.994, 2.524, 17.932], [10.056, 5.83, 17.942], [2.404, 7.749, 19.283], [4.847, 4.266, 19.782], [8.975, 0.697, 23.557], [10.074, 7.668, 19.931], [4.56, 2.228, 17.938], [3.458, 5.956, 19.425], [6.532, 0.698, 23.608], [2.2, 5.616, 17.591], [3.726, 0.701, 23.556], [1.287, 4.202, 23.614], [10.353, 7.701, 22.08], [8.67, 2.41, 19.495], [6.193, 7.78, 18.216], [10.352, 4.198, 22.088], [2.298, 4.237, 19.762], [8.942, 5.951, 21.596], [8.98, 7.702, 23.549], [3.695, 5.946, 21.596], [2.436, 9.453, 23.177], [3.692, 2.453, 21.601], [5.1, 4.194, 22.087], [5.225, 4.102, 16.303], [6.216, 5.944, 21.797], [6.158, 4.222, 18.221], [4.908, 7.618, 19.938], [7.623, 4.242, 19.725], [2.201, 6.43, 14.761], [1.253, 4.809, 13.733], [3.914, 2.026, 15.889], [2.95, 3.894, 15.051], [7.59, 10.181, 15.56], [7.168, 2.493, 18.017], [6.002, 4.187, 14.347], [8.728, 5.628, 12.034], [9.851, 0.409, 15.959], [6.548, 2.123, 11.949], [8.9, 1.728, 13.84], [8.592, 0.564, 12.118], [1.976, 2.618, 17.852], [10.386, 9.558, 18.112], [4.671, 6.224, 17.77], [2.302, 0.432, 19.022], [0.773, 7.634, 17.917], [3.744, 8.511, 14.663], [0.506, 0.978, 14.363], [5.029, 2.117, 13.998]]}, "structure_after_r2SCAN": {"cell_angstrom": [10.5, 10.5, 29.0], "elements": "O O O O Si O Si O O O O O Si O O Si Si Si O Si Si O O O Si O Si O O Si O O O Si O O O O O Si Si O O Si O O O O O Si Si O O O O O O Si Si O Si O O O Si Si O O Si O O Si O Hf Hf O O O O O O O O O O O O Hf O O Hf Hf O O O Hf Hf O O Hf O Hf Hf O Hf Hf Hf Hf O O Hf O Hf O O O O O O O O O O Hf O O O O Hf Hf Hf Hf O O O O Hf O Hf O O Hf O O O Tm In O Tm O Tm In O O O Tm O O O O Tm O Tm O", "tags": "01001111001000010100011011110001001000001110110010001011111100011010110121211222221112211222122211121112112111222212111121112122211212222221211111111111111111111111", "positions_angstrom": [[7.958, 3.794, 7.746], [6.065, 8.727, 10.235], [5.118, 6.359, 5.446], [9.864, 5.05, 6.196], [2.919, 9.596, 9.708], [0.797, 2.788, 9.846], [3.05, 3.818, 11.194], [2.499, 2.36, 11.728], [9.252, 0.925, 7.898], [0.346, 1.408, 5.765], [4.578, 3.917, 11.703], [6.62, 9.999, 7.76], [1.799, 3.466, 8.709], [5.679, 4.941, 7.535], [5.818, 0.955, 5.587], [5.122, 7.77, 14.299], [1.825, 1.175, 6.442], [4.951, 8.967, 11.495], [1.164, 7.209, 6.653], [4.845, 2.131, 6.138], [5.746, 4.946, 5.903], [6.437, 3.656, 9.787], [6.838, 4.711, 12.204], [1.703, 10.051, 6.448], [1.306, 1.611, 10.9], [4.747, 0.042, 11.908], [-0.003, 8.138, 12.392], [10.168, 6.651, 12.983], [5.318, 7.782, 7.776], [0.31, 5.913, 7.227], [3.46, 8.271, 6.101], [2.142, 4.961, 11.772], [8.858, 8.914, 8.927], [5.643, 9.071, 8.709], [3.459, 8.607, 10.886], [2.117, 8.838, 8.527], [7.311, 4.863, 5.438], [4.976, 3.59, 5.386], [1.847, 2.175, 7.73], [2.095, 8.552, 6.928], [9.427, 7.486, 9.596], [0.171, 1.076, 11.876], [6.792, 0.047, 13.369], [9.296, 1.217, 6.268], [0.062, 7.955, 10.702], [3.151, 3.795, 9.529], [4.357, 10.012, 9.027], [9.771, 6.56, 8.253], [8.283, 6.679, 10.349], [6.4, 3.652, 8.219], [5.002, 7.804, 6.176], [8.697, 2.614, 5.692], [5.444, 8.024, 12.689], [8.28, 0.032, 5.719], [7.78, 0.624, 10.032], [6.245, 8.292, 15.314], [4.926, 6.148, 14.485], [8.371, 10.417, 8.804], [5.623, 1.035, 12.874], [1.266, 8.492, 15.817], [6.719, 10.214, 6.123], [3.318, 1.574, 5.864], [5.481, 2.404, 7.648], [7.93, 4.06, 14.679], [9.15, 3.243, 14.045], [8.514, 4.124, 6.25], [2.018, 0.353, 10.116], [6.064, 8.851, 5.498], [6.101, 3.59, 11.332], [9.393, 9.25, 12.758], [1.253, 4.799, 7.96], [2.085, 8.045, 14.544], [6.001, 2.474, 21.555], [8.668, 9.518, 19.239], [7.466, 2.472, 22.948], [9.682, 3.998, 12.653], [7.267, 9.514, 17.551], [0.748, 5.975, 21.558], [0.749, 9.479, 21.555], [0.751, 2.478, 21.565], [8.724, 9.488, 21.357], [3.512, 7.728, 23.314], [7.372, 7.812, 19.419], [1.893, 0.905, 15.748], [7.01, 5.998, 17.695], [6.318, 4.22, 23.377], [3.476, 9.489, 21.358], [0.439, 0.901, 17.476], [5.793, 0.796, 16.029], [3.511, 4.226, 23.325], [4.888, 7.723, 21.848], [7.471, 5.971, 22.947], [1.395, 8.605, 13.13], [1.074, 7.727, 23.367], [8.727, 2.475, 21.366], [4.882, 0.725, 21.847], [3.457, 5.426, 15.895], [4.645, 9.431, 17.819], [7.36, 0.668, 19.474], [10.132, 0.728, 21.85], [0.12, 3.11, 14.748], [5.858, 0.725, 18.056], [3.328, 9.437, 19.301], [6.324, 7.722, 23.373], [8.494, 6.024, 19.236], [3.043, 2.354, 19.24], [7.471, 9.476, 22.944], [0.555, 4.2, 18.132], [9.885, 0.835, 19.66], [4.54, 0.734, 19.751], [2.221, 5.975, 22.944], [5.998, 9.474, 21.558], [2.219, 2.476, 22.952], [8.758, 4.226, 23.321], [9.879, 4.22, 19.756], [1.067, 0.725, 23.376], [9.741, 2.593, 17.702], [9.831, 5.838, 17.688], [2.198, 7.764, 19.038], [4.61, 4.276, 19.571], [8.758, 0.724, 23.322], [9.863, 7.665, 19.691], [4.333, 2.23, 17.741], [3.235, 5.975, 19.223], [6.315, 0.725, 23.373], [1.998, 5.614, 17.347], [3.509, 0.728, 23.321], [1.07, 4.229, 23.379], [10.136, 7.728, 21.845], [8.443, 2.456, 19.277], [5.98, 7.797, 17.99], [10.135, 4.224, 21.853], [2.066, 4.285, 19.55], [8.725, 5.977, 21.361], [8.763, 7.729, 23.314], [3.478, 5.972, 21.361], [2.22, 9.479, 22.942], [3.476, 2.48, 21.366], [4.883, 4.221, 21.852], [5.072, 4.088, 16.148], [6.0, 5.97, 21.562], [5.96, 4.264, 18.057], [4.695, 7.641, 19.704], [7.395, 4.283, 19.536], [2.145, 6.404, 14.555], [1.173, 4.733, 13.609], [3.726, 1.951, 15.73], [2.829, 3.843, 14.873], [7.458, 10.176, 15.461], [6.938, 2.522, 17.833], [5.895, 4.134, 14.245], [8.653, 5.622, 12.019], [9.646, 0.418, 15.86], [6.474, 2.1, 11.882], [8.77, 1.713, 13.721], [8.502, 0.521, 12.041], [1.733, 2.614, 17.704], [10.172, 9.518, 17.91], [4.479, 6.222, 17.567], [2.088, 0.442, 18.865], [0.566, 7.614, 17.679], [3.663, 8.488, 14.542], [0.383, 0.851, 14.304], [4.872, 2.066, 13.851]]}, "notes_on_the_results": {"known_limit": "Where our DFT code holds a lanthanide's 4f shell in the core, it uses pslibrary's PAW files with an added f projector. That projector was set by agreement with VASP, so a repeat in VASP isn't wholly independent. "}, "run_times": ["melt and quench of 2 cells with the learned potential PET-MAD, 64 runs (164 atoms): 2,062 to 6,628 s each on 4 vCPUs (AMD EPYC, Intel Xeon).", "r²SCAN relaxation in our DFT code, 128 runs (164 atoms): 166 to 1,168 s each on 16 vCPUs (AMD EPYC, Intel Xeon).", "HSE06 single point in our DFT code, 4 runs (164 atoms): 522 to 1,091 s each on 16 vCPUs (AMD EPYC, Intel Xeon)."]}